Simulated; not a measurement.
{"formula": "YIn2PuSe4", "space_group": "P2/m", "property": "altermagnetism and spin splitting", "method": {"name": "r²SCAN+rVV10", "program": "dft", "known_error": "Its classing of a given order agreed with a second analysis for all 137 antiferromagnets in our tests, so it is as sure as the calculated order and structure."}, "notes": ["The values leave out spin–orbit coupling.", "The remaining notes are on the crystal's structure and ground state.", "A partly filled 5f shell has several states in r²SCAN, and a calculation can end in one that is up to 0.1 eV per atom above the lowest, with another gap and another ranking of the magnetic orders.", "The moments on plutonium are the spins alone, without the orbital moment, which opposes the spin and is usually as large or larger. The real moments on plutonium, and their order, may be quite different, or they may vanish. With five 5f electrons plutonium's real moment is about 1 μB at most, and with six it is zero, so a larger spin here doesn't mean a larger real moment.", "r²SCAN puts the filled 5f levels of plutonium too high and the empty ones too low, so the real gap may be much wider than r²SCAN's.", "r²SCAN+rVV10 can choose the wrong magnetic order, or give one to a crystal that really has none."], "values": {"is_altermagnet": false, "largest_spin_moment_within_a_sphere_μB": 4.84}, "structure": {"cell": {"a": 7.247, "b": 4.149, "c": 7.989, "beta": 107.31}, "sites": [["Y", "1a", 0, 0, 0], ["In", "1f", 0, 0.5, 0.5], ["In", "1g", 0.5, 0, 0.5], ["Pu", "1e", 0.5, 0.5, 0], ["Se", "2m", 0.2569, 0, 0.7874], ["Se", "2n", 0.2313, 0.5, 0.2105]], "relaxed_in": "r²SCAN+rVV10", "starting_structure": "a calculated one from the Alexandria database"}, "ground_state": {"method": "r²SCAN+rVV10", "program": "dft", "energy_above_hull_meV_per_atom": 61, "magnetic_order": "antiferromagnetic"}, "notes_on_the_results": {"notes": ["In the calculated order, spins are parallel out to 4.15 Å, and opposed in all of the Pu–Pu pairs at 7.25 Å and in none at 7.99 Å. The real crystal's pattern can be another.", "It isn't an altermagnet, since a translation takes one spin's atoms to the other's, which makes the two spins' bands the same at every k-point. None of the orders that were searched is one."]}}